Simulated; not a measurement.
{"formula": "CaLaCuS3", "space_group": "Pnma", "property": "electric field gradients and quadrupole couplings", "method": {"name": "r²SCAN", "program": "dft", "known_error": "In our tests on 74 crystals, 83 quadrupole couplings of various elements lay typically 10% from the measured ones, and within 25% four times in five, though small ones can be far off."}, "notes": ["The gradients are for atoms at rest. Vzz is the tensor's principal value of largest size. A coupling is the size of eQVzz/h, for the isotope's tabulated quadrupole moment Q (Stone, IAEA, INDC(NDS)-0833, 2021). A site's number counts its element's sites in the structure's order.", "The remaining notes are on the crystal's structure and ground state.", "r²SCAN puts Cu's and Ag's filled d levels too high, so such a compound's gap is typically 0.6 to 1.1 eV too narrow, and can close."], "structure": {"cell": {"a": 11.117, "b": 4.007, "c": 11.462}, "sites": [["Ca", "4c", 0.1759, 0.25, 0.0106], ["La", "4c", 0.0128, 0.25, 0.6831], ["Cu", "4c", 0.2543, 0.25, 0.287], ["S", "4c", 0.1202, 0.25, 0.4421], ["S", "4c", 0.2807, 0.25, 0.6883], ["S", "4c", 0.4446, 0.25, 0.3673]], "relaxed_in": "r²SCAN", "starting_structure": "a calculated one from the Open Quantum Materials Database"}, "values": {"sites": {"Ca": {"Vzz_1e21_V_per_m2": 1.14, "asymmetry": 0.65, "isotope": "43Ca", "quadrupole_coupling_size_MHz": 1.13, "highest_NQR_line_MHz": 0.231}, "La": {"Vzz_1e21_V_per_m2": -4.87, "asymmetry": 0.69, "isotope": "139La", "quadrupole_coupling_size_MHz": 24.3, "highest_NQR_line_MHz": 4.94}, "Cu": {"Vzz_1e21_V_per_m2": 1.56, "asymmetry": 0.23, "Vzz_axis": "at 80° to its shortest bond (to S)", "isotope": "63Cu", "quadrupole_coupling_size_MHz": 8.27, "highest_NQR_line_MHz": 4.17}, "S1": {"Vzz_1e21_V_per_m2": 2.71, "asymmetry": 0.01, "isotope": "33S", "quadrupole_coupling_size_MHz": 4.54, "highest_NQR_line_MHz": 2.27}, "S2": {"Vzz_1e21_V_per_m2": 6.36, "asymmetry": 0.51, "isotope": "33S", "quadrupole_coupling_size_MHz": 10.7, "highest_NQR_line_MHz": 5.56}, "S3": {"Vzz_1e21_V_per_m2": 3.24, "asymmetry": 0.29, "isotope": "33S", "quadrupole_coupling_size_MHz": 5.44, "highest_NQR_line_MHz": 2.76}}}, "ground_state": {"method": "r²SCAN", "program": "dft", "energy_above_hull_meV_per_atom": 25, "magnetic_order": "none"}, "notes_on_the_results": {"notes": ["By Löwdin's projections, Cu's d orbitals hold 9.76 electrons, and dxy + dx²−y² − (dxz + dyz)/2 − dz² is +0.01, with z along the axis of Vzz. These counts move charge from anions to cations, so they compare only between sites with like neighbours, and to about 0.03 electron. A positive imbalance makes Vzz more positive, but uneven p orbitals, which aren't counted, often outweigh it."]}, "run_times": {"this_property": ["r²SCAN single point with electric field gradients (24 atoms, 84 k-points): 24 s on 16 vCPUs (AMD EPYC).", "r²SCAN single point (24 atoms, 84 k-points): 25 s on 16 vCPUs (AMD EPYC).", "Together these used 13 vCPU-minutes."]}}